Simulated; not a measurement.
{"formula": "Tl2YInI6", "space_group": "R3", "property": "relaxed structure and formation energy", "method": {"name": "r²SCAN+rVV10", "program": "our DFT code"}, "notes": ["A learned potential took the relaxation's first steps, and DFT finished it. No distortion of lower symmetry was looked for, except any that an order of spins or orbitals brings, so the crystal may be unstable against one.", "The values with spin–orbit coupling rest on a further run, with no atom moved. All the others leave it out. In our tests on six compounds, our DFT code and VASP differed by 0.01 eV per atom on average in the coupling's effect on the formation energy.", "The hull is built from a list of measured and predicted phases of these elements, in the same method. Most of those were relaxed by a learned potential and then loosely by DFT, which in a few left the potential's cell as it was.", "In our tests the cohesive energies of 22 transition metals missed by 0.4 eV per atom on average, and a compound carries its elements' errors in proportion.", "Without spin–orbit coupling, which lowers free atoms of Tl, Pb, Bi and Po, the cohesive energy is too high.", "A label such as Tl1 counts that element's sites, in the structure's order.", "Our list of phases has no other structure of this formula, so none was compared.", "The gap of a halide in r²SCAN+rVV10 is typically 25 to 35% too narrow, by our tests.", "With spin–orbit coupling a gap in r²SCAN+rVV10 is usually too narrow, so it needn't be nearer the real one than the gap without."], "structure": {"cell": {"a": 8.587, "c": 20.855}, "sites": [["Tl", "3a", 0, 0, 0], ["Tl", "3a", 0, 0, 0.4792], ["Y", "3a", 0, 0, 0.6905], ["In", "3a", 0, 0, 0.201], ["I", "9b", 0.02, 0.4011, 0.4373], ["I", "9b", 0.0585, 0.6805, 0.2691]], "relaxed_in": "r²SCAN+rVV10", "before_relaxation": {"source": "a calculated one from the Alexandria database", "space_group": "R3", "cell": {"a": 8.603, "c": 22.355}, "sites": [["Tl", "3a", 0, 0, 0], ["Tl", "3a", 0, 0, 0.4896], ["Y", "3a", 0, 0, 0.6892], ["In", "3a", 0, 0, 0.1965], ["I", "9b", 0.0197, 0.3967, 0.431], ["I", "9b", 0.0626, 0.6894, 0.2721]]}}, "values": {"formation_energy_eV_per_atom": -0.995, "energy_above_hull_meV_per_atom": 60, "cohesive_energy_eV_per_atom": 3.04, "band_gap_eV": 2.59, "gap_is_direct": false, "least_direct_gap_eV": 2.74, "density_g_per_cm3": 5.14, "volume_Å3_per_atom": 44.39, "magnetic_order": "none", "formation_energy_with_spin_orbit_eV_per_atom": -0.948, "band_gap_with_spin_orbit_eV": 2.47, "least_direct_gap_with_spin_orbit_eV": 2.56, "dimensions_of_bonding": 3, "is_polar": true, "nearest_neighbours_Å": {"Y–I": 3.02, "In–I": 3.34, "Tl–I": 3.46}, "neighbours": {"Tl1": "6 I (3 at 3.46 and 3 at 3.53 Å) [TlI₆ octahedron, angles 73 to 106°]", "Tl2": "6 I (3 at 3.47 and 3 at 3.53 Å)", "Y": "6 I (3 at 3.02 and 3 at 3.04 Å) [YI₆ octahedron, angles 87 to 94°]", "In": "6 I (3 at 3.34 and 3 at 3.45 Å) [InI₆ octahedron, angles 82 to 103°]", "I1": "1 Y at 3.02 Å, 1 In at 3.45 Å and 2 Tl at 3.47 and 3.53 Å", "I2": "1 Y at 3.04 Å, 1 In at 3.34 Å and 2 Tl at 3.46 and 3.53 Å"}, "lowest_mixture_of_other_formulas": [{"formula": "Tl2YI5", "space_group": "Pnma", "share_of_atoms": 0.8, "formation_energy_eV_per_atom": -1.189, "structure_is_from": "Alexandria"}, {"formula": "InI", "space_group": "Cmcm", "share_of_atoms": 0.2, "formation_energy_eV_per_atom": -0.522, "structure_is_from": "the Materials Project"}], "energy_above_that_mixture_meV_per_atom": 60}, "notes_on_the_results": {"notes": ["Through its 6 I, Tl1 shares a face with 1 In, edges with 3 Y, and corners with 6 Tl (Tl–I–Tl 112 to 129°) and 3 In. Through its 6 I, Tl2 shares a face with 1 Y, edges with 3 In, and corners with 6 Tl (Tl–I–Tl 112 to 129°) and 3 Y. Through its 6 I, Y shares a face with 1 Tl, edges with 3 Tl, and corners with 3 Tl and 6 In. Through its 6 I, In shares a face with 1 Tl, edges with 3 Tl, and corners with 3 Tl and 6 Y.", "The formation energy is relative to hcp Tl, hcp Y (ferromagnetic in r²SCAN+rVV10, unlike the real metal; the moments lower that metal by about 40 meV per Y atom), fcc In and solid I₂.", "No moments survive from a start with parallel spins.", "The band gap is indirect, from the zone-boundary point k = (0, 0, 1.5) to the zone-boundary point k = (0.5, 0, 0.5). The least direct gap lies at the zone-boundary point k = (0.5, 0, 0.5). Here k is in the reciprocal axes of the conventional cell."], "on_the_method": {"known_error": "On compounds with a large volume per atom in our tests, it missed measured formation enthalpies by 0.06 eV per atom and volumes by 1.7% on average. Its competing phases and elements may have used any of our builds. Put on one zero, their energies agreed within 0.13 meV per atom in nine of ten, but about one magnetic run in fifty ended in another state."}}, "run_times": {"relaxation_and_ground_state": ["The learned potential PET-MAD, first guess at the structure, which DFT may not use (10 atoms): 7 s on 4 vCPUs (AMD EPYC).", "Our DFT code, r²SCAN+rVV10 single point, 2 runs (10 atoms): 12 s (16 k-points) and 33 s (25 k-points, spin-polarised) on 4 vCPUs (Intel Xeon).", "Our DFT code, r²SCAN+rVV10 relaxation, 3 runs (10 atoms): from 8 s (3×3×3 k-mesh, 2 steps) to 22 s (25 k-points, 8 steps) on 16 vCPUs (Intel Xeon), summing to 40 s.", "Our DFT code, r²SCAN+rVV10 single point with band energies, 2 runs (10 atoms, 3×3×3 k-mesh): 6 s (bands at 34 k-points) and 20 s (bands at 44 k-points) on 16 vCPUs.", "Our DFT code, r²SCAN+rVV10+SOC single point with band energies, 2 runs (10 atoms, 16 k-points): 11 s (bands at 9 k-points) and 14 s (with a search for the band edges over many further k-points) on 16 vCPUs (Intel Xeon).", "Together these used 28 vCPU-minutes."]}}